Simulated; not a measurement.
{"formula": "MgNb2Co2", "space_group": "P4/mbm", "property": "relaxed structure and formation energy", "method": {"name": "r²SCAN", "program": "dft", "known_error": "On magnetic metals in our tests, it missed measured formation enthalpies by 0.08 eV per atom and volumes by 2% on average. Its competing phases and elements may have used any of our builds. Put on one zero, their energies agreed within 0.13 meV per atom in nine of ten, but about one magnetic run in fifty ended in another state."}, "notes": ["A learned potential took the relaxation's first steps, and DFT finished it. No distortion of lower symmetry was looked for, except any that an order of spins or orbitals brings, so the crystal may be unstable against one.", "The hull is built from a list of measured and predicted phases of these elements, in the same method. Most of those were relaxed by a learned potential and then loosely by DFT, which in a few left the potential's cell as it was.", "In our tests the cohesive energies of 22 transition metals missed by 0.4 eV per atom on average, and a compound carries its elements' errors in proportion.", "The states at the Fermi level are averaged over about 0.1 eV.", "The formation energy is relative to hcp Mg, bcc Nb and ferromagnetic fcc Co (lower in r²SCAN than its usual form).", "Our list of phases has no other structure of this formula, so none was compared.", "r²SCAN puts the magnetic metals Cr, Fe and Co too low in energy beside many of their compounds, so one that has been made can seem unstable, most of all where that element is among its competing phases. In our tests, the formation energies of CoSb, Co₂P, Zr₂Co, HfCo₂, FeGe, FeSi and Cr₃Si lay about 0.1 to 0.2 eV per atom above measured ones, but those of Pt's alloys with Cr or Fe (CrPt₃, FePt, FePt₃ and Fe₃Pt) lay about as far below.", "r²SCAN can give a metal moments that are too large, or that the real one lacks, and can choose the wrong order."], "values": {"formation_energy_eV_per_atom": -0.008, "energy_above_hull_meV_per_atom": 94, "cohesive_energy_eV_per_atom": 4.81, "band_gap_eV": 0.0, "states_at_fermi_level_per_eV_per_atom": 0.47, "unenhanced_sommerfeld_coefficient_mJ_per_K2_per_mol_of_atoms": 1.1, "density_g_per_cm3": 7.17, "volume_Å3_per_atom": 15.19, "magnetic_order": "antiferromagnetic", "kind_of_order_is_decided_in_this_method": true, "net_moment_μB_per_formula_unit": 0.0, "dimensions_of_bonding": 3, "is_polar": false, "nearest_neighbours_Å": {"Nb–Co": 2.55, "Mg–Co": 2.79}, "neighbours": {"Mg": "4 Co at 2.79 Å, 2 Mg at 3.01 Å and 8 Nb at 3.05 Å", "Nb": "6 Co (2 at 2.55 and 4 at 2.59 Å), 2 Nb at 3.01 Å and 4 Mg at 3.05 Å", "Co": "6 Nb (2 at 2.55 and 4 at 2.59 Å), 3 Co (1 at 2.60 and 2 at 3.01 Å) and 2 Mg at 2.79 Å"}, "lowest_mixture_of_other_formulas": [{"formula": "NbCo", "space_group": "Pm-3m", "share_of_atoms": 0.8, "formation_energy_eV_per_atom": -0.127, "structure_is_from": "the Materials Project"}, {"formula": "Mg", "share_of_atoms": 0.2}], "energy_above_that_mixture_meV_per_atom": 94}, "structure": {"cell": {"a": 7.107, "c": 3.007}, "sites": [["Mg", "2a", 0, 0, 0], ["Nb", "4h", 0.1657, 0.6657, 0.5], ["Co", "4g", 0.3708, 0.8708, 0]], "relaxed_in": "r²SCAN", "before_relaxation": {"source": "a calculated one from the Alexandria database", "space_group": "P4/mbm", "cell": {"a": 7.107, "c": 3.023}, "sites": [["Mg", "2a", 0, 0, 0], ["Nb", "4h", 0.1677, 0.6677, 0.5], ["Co", "4g", 0.3719, 0.8719, 0]]}}, "run_times": {"relaxation_and_ground_state": ["The learned potential PET-OMat, first guess at the structure, which DFT may not use (10 atoms): 10 s on 4 vCPUs (AMD EPYC).", "r²SCAN single point, 10 runs: from 9 s (10 atoms, 216 k-points, light settings) to 37 s (10 atoms, 550 k-points, spin-polarised) on 4 vCPUs (AMD EPYC), summing to 3.9 min.", "r²SCAN single point, 6 runs (spin-polarised): from 11 s to 24 s (both of those: 20 atoms, 108 k-points, light settings) on 16 vCPUs (AMD EPYC), summing to 96 s.", "r²SCAN relaxation, 3 runs (10 atoms, 252 k-points, spin-polarised, 5 steps): 15 to 21 s each on 16 vCPUs, summing to 52 s.", "r²SCAN single point (20 atoms, 108 k-points, spin-polarised, light settings): 66 s on 4 vCPUs (AMD EPYC).", "r²SCAN single point with band energies (10 atoms, 550 k-points, bands at 262 k-points, spin-polarised): 28 s on 16 vCPUs (AMD EPYC).", "Together these used 68 vCPU-minutes."]}}